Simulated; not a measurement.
{"step": "CH2CC* → CHCC* + H*", "face": "CoSi₂(110)", "about": "Part of a network of reactions for the thermal atomic layer deposition of CoSi2 on itself. The slab was cut from the crystal at rev-vdW-DF2's lattice (a = 5.349 Å), and is 7.6 Å thick, with its lowest 60% of atoms held and Co and Si outermost. In rev-vdW-DF2 its surface energy is 16% above that of the lowest face that was tried, (111), at chemical potentials midway between those of the film's equilibria with its two neighbouring solids. In rev-vdW-DF2's tests of this slab with Cl, CO and an adatom, a finer k-mesh than the energies' moved an energy of adsorption by up to 0.03 eV (1.8%), a wider cell (where the site was the same) by 0.02 eV (1.3%), and more held layers by 0.03 eV (1.8%), where the percentages are of those energies' mean size.", "method": "Plane-wave PAW DFT in our DFT code. rev-vdW-DF2 made the structures and vibrations, from starts that learned potentials proposed, and r²SCAN+rVV10, optB88-vdW and RPBE are single points on those structures. optB88-vdW is close kin to rev-vdW-DF2, so their agreement shows little, and RPBE has no dispersion, so it binds large fragments too weakly. A star marks what is adsorbed. Each fragment is alone in its cell on a clean face, where a film that grows is crowded and rough. Energies are electronic, with no zero-point energy unless they say so. The slab is Co30Si60, with its lowest 54 atoms held, in a cell of 1.21 nm² by 22.5 Å, with a dipole correction. Its k-mesh is 2×2 shifted for structures and 3×3 shifted for energies, which are extrapolated from a Gaussian smearing of 0.2 eV. Each energy had a search for lower electronic states. rev-vdW-DF2's also tested for a magnet, and the other methods have spin only where it found one. Wavenumbers are with the slab held still, so by the reduced mass the stretch of a bond to one of its atoms is too low, by up to about half where that atom is much the lighter. Reactants and products are each at their lowest found, and apart, from runs that aren't among those timed here. Atoms count as bonded within 1.22 times the sum of their covalent radii plus 0.1 Å, and hollows of different stacking aren't told apart.", "search": "The learned potential PET-MAD began 18 scans and 40 guesses with the bonds half made, and refined the lowest, which it also tried at 24 other places. Another learned potential climbed from 32 copies of the lowest tops. DFT tried 2 of the lowest paths, and a lower one may exist. Moves between sites and conformers are taken to be faster than the step. One calculator jumped between all these structures, which is the likely cause of any warning on its trajectory's energy.", "known_errors": ["Against 15 barriers of small molecules on Ru, Rh, Ir and NiAl, derived from measurements (three are those of functionals that match molecular beams, one of them RPBE), the mean absolute error was 0.41 eV (46% of the mean size) in rev-vdW-DF2, 0.50 (55%) in r²SCAN+rVV10, 0.35 (39%) in optB88-vdW and 0.16 (18%) in RPBE. On average rev-vdW-DF2 put the 7 from the gas 0.56 eV (77%) too low, the 5 splittings on the surface 0.29 eV (31%) too low and the 3 recombinations 0.28 eV (22%) too high. In rev-vdW-DF2, 29 differences between them of over 0.2 eV (0.87 on average) were 58% off, and 86% had the right sign. So rev-vdW-DF2 missed our pass mark (0.2 eV and 25%, with differences under 50% off and 85% right in sign). RPBE met it. Trends between faces are barely tested. No measured case had a halogen, a precursor or a large ligand, or was on Mo or a silicide.", "A random 162 steps were searched again on PET-MAD alone, about three times as hard and from another seed. In rev-vdW-DF2 its top was over 0.1 eV lower (about 14% of a typical barrier) in 24, and that much higher in 11. Only 10 of the lower ones were converged saddles that lead to the products, and those were at most 0.5 eV lower.", "As a test of the program alone, VASP made r²SCAN+rVV10 single points on the same structures for 1099 steps of smaller fragments without spin. Its barriers differed from our DFT code's by a mean 0.004 eV (0.6% of their mean size), and by at most 0.03."], "outcome": "The top is a saddle that was converged on DFT's forces, with a negative curvature along its mode. DFT relaxations from its two sides gave the structures before and after it. Those could stop at 0.05 eV/Å, so either may be a shelf and no true minimum.", "top_above_the_reactants_eV": {"rev-vdW-DF2": 0.68, "r²SCAN+rVV10": 0.66, "optB88-vdW": 0.8, "RPBE": 0.86, "range": "0.20 eV, 27% of their mean size (0.14 eV without RPBE)"}, "reaction_energy_eV": {"rev-vdW-DF2": 0.01, "r²SCAN+rVV10": -0.14, "optB88-vdW": 0.11, "RPBE": 0.23, "range": "0.37 eV, 302% of their mean size (0.25 eV without RPBE)", "signs": "differ"}, "rates": {"about": "By transition-state theory, at kT/h over the highest in free energy of the top and the two sides, with no tunnelling, diffusion or count of equivalent paths. Where two fragments meet, a constant is per site, and is to be multiplied by both coverages. The adsorbate's atoms vibrate harmonically on a rigid slab, with imaginary modes and those under 50 cm⁻¹ raised to that, which understates the entropy of what is loosely bound.", "°C": [200, 300, 400], "forward": {"rev-vdW-DF2_zero_point_change_to_the_top_eV": -0.16, "rev-vdW-DF2_prefactor_over_the_top_at_300_°C_per_s": "8.5e+12", "log10_rate_constant_per_s": {"rev-vdW-DF2": [7.3, 8.4, 9.1], "r²SCAN+rVV10": [7.5, 8.5, 9.2], "optB88-vdW": [6.1, 7.3, 8.2], "RPBE": [5.4, 6.8, 7.7], "range": [2.1, 1.7, 1.5], "range_without_RPBE": [1.4, 1.2, 1.0]}}, "backward": {"rev-vdW-DF2_zero_point_change_to_the_top_eV": -0.04, "rev-vdW-DF2_prefactor_over_the_top_at_300_°C_per_s": "1.2e+13", "log10_rate_constant_per_s": {"rev-vdW-DF2": [6.2, 7.5, 8.4], "r²SCAN+rVV10": [4.9, 6.4, 7.4], "optB88-vdW": [6.1, 7.3, 8.2], "RPBE": [6.7, 7.9, 8.7], "range": [1.8, 1.5, 1.3], "range_without_RPBE": [1.3, 1.1, 1.0]}}}, "in_rev-vdW-DF2": {"apart": {"CH2CC*": "C to 1 Co and 1 Si (×2); C to 1 Si", "CHCC*": "C to 1 Co and 1 Si (×2)", "H*": "H to 1 Co and 1 Si"}, "along_the_path": {"before": {"eV_against_the_top_on_the_structures_mesh": -0.6, "parting_C3–H5_Å": 1.1, "bonded": "C to 1 Co and 1 Si; C to 1 Si (×2)"}, "top": {"eV_against_the_top_on_the_structures_mesh": 0.0, "parting_C3–H5_Å": 1.61, "bonded": "C to 1 Co and 1 Si (×2); H to 1 Co"}, "after": {"eV_against_the_top_on_the_structures_mesh": -0.13, "parting_C3–H5_Å": 2.12, "bonded": "C to 1 Co and 1 Si (×2); H to 1 Co and 1 Si"}}, "at_the_top": {"bonds_to_the_slab_Å": {"C1–Co(s)": [1.88], "C1–Si(s)": [1.98], "C3–Si(s)": [1.94], "C3–Co(s)": [2.15], "H5–Co(s)": [1.56]}, "own_bonds_Å": {"C1–C2": 1.27, "C2–C3": 1.39, "C3–H4": 1.09}, "bader_charge_e": -1.57, "bader_charges_e": {"C1": -0.66, "C2": -0.29, "C3": -0.61, "H4": 0.09, "H5": -0.1}, "work_function_eV": {"clean": 5.09, "with_it": 4.96}, "d_band_centre_of_the_bonded_atoms_when_clean_eV": -1.17, "largest_move_of_a_slab_atom_Å": 0.2, "wavenumbers_cm-1": "835i 189 276 302 361 388 457 561 592 838 1061 1115 1661 1851 3039", "structure_Å": "C1 0.00 0.00 1.17; C2 1.19 0.14 1.59; C3 2.57 0.34 1.54; H4 3.19 0.18 2.42; H5 2.48 1.93 1.31; Co(s) -1.54 0.03 0.09; Si(s) 0.28 -1.51 -0.07; Co(s) 3.47 1.69 0.12; Si(s) 3.10 -0.63 -0.06"}}, "run_times": ["a search for a fragment's poses with the learned potential PET-MAD (95 atoms): 797 s on 16 vCPUs (Intel Xeon).", "a search for a step's saddles with the learned potential PET-MAD (95 atoms): 589 s on 16 vCPUs (AMD EPYC).", "rev-vdW-DF2 search for a saddle and its ends in our DFT code, with the learned potential PET-MAD choosing the steps (95 atoms): 1,383 s on 16 vCPUs (Intel Xeon).", "rev-vdW-DF2 relaxation of a slab in our DFT code (90 atoms): 25 s on 16 vCPUs (AMD EPYC).", "rev-vdW-DF2 single point on a slab in our DFT code, with a search for lower electronic states, 3 runs (90 to 95 atoms): 28 to 326 s each on 16 vCPUs (AMD EPYC, Intel Xeon).", "r²SCAN+rVV10 single point on a slab in our DFT code, with a search for lower electronic states, 2 runs (90 to 95 atoms): 93 to 234 s each on 16 vCPUs (AMD EPYC, Intel Xeon).", "optB88-vdW single point on a slab in our DFT code, with a search for lower electronic states, 2 runs (90 to 95 atoms): 46 to 93 s each on 16 vCPUs (Intel Xeon).", "RPBE single point on a slab in our DFT code, with a search for lower electronic states, 2 runs (90 to 95 atoms): 48 to 50 s each on 16 vCPUs (AMD EPYC, Intel Xeon).", "searches for saddles and their ends with a learned potential, and not DFT (95 atoms): 14 s on one shared H100.", "rev-vdW-DF2 force constants of an adsorbate by finite differences in our DFT code (95 atoms): 538 s on 16 vCPUs (AMD EPYC)."]}